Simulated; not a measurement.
{"molecule": "FeO2", "what": "The cross section and rate for the ionisation of iron dioxide by electrons, with its polarisability, in the gas", "formula": "FeO2", "about": "Each species is calculated as one molecule in vacuum, in its lowest form found. Molecules are chosen to fill series, and some have never been made.", "series": ["The ions of MO2, in the gas"], "method": {"structure": "The lowest form found of the neutral, a quintet, from starts that the learned potential OrbMol-v2 proposed. It was relaxed in ωB97X-D3(BJ), in PySCF.", "cross_section": "The binary-encounter-Bethe (BEB) model of Kim and Rudd (Phys. Rev. A 50, 3954), a formula with no fitted constant, on the binding and kinetic energies of Hartree–Fock orbitals from PySCF 2.15.1. Those are in def2-TZVP. The level with the largest share (64%) of the orbital that ωB97X-D3(BJ)'s ion lacks is moved to ωB97M-V's vertical ionisation energy, as is any that lies above that, and the others keep Hartree–Fock's energies, which are often too deep. The rates depend strongly on those levels, so they're rougher than the peak. It's the total over all the ions that a collision gives, but leaves out excitation followed by autoionisation. Orbitals of like energies are listed together. Atoms beyond Ne have that basis uncontracted, and SBKJC core potentials, after Huo and Kim (Chem. Phys. Lett. 319, 576). Ionisation from those cores is left out.", "on_G₀W₀'s_levels": "The same sum, on ωB97X-D3(BJ)'s orbitals in that basis, with their binding energies from PySCF's G₀W₀ (density-fitted, by analytic continuation), and with no level moved. Each estimates a band of the photoelectron spectrum, without spin–orbit coupling, though beyond about 20 eV a real band often breaks up into satellites. Levels that DFT puts deeper than 40 eV only keep DFT's energies, and are marked so. A level's make-up is Löwdin's, in the free atoms' orbitals. Each spin has levels of its own, which only roughly stand for the ion's multiplets.", "dipole_and_polarisability": "ωB97M-V without its VV10 term, in PySCF, with all electrons in x2c-TZVPPall and diffuse functions. The polarisability is the electronic part alone, from the dipole in small static fields."}, "checks_against_measurements": ["On 1 measured peak cross section of a transition metal's compound, BEB on Hartree–Fock's levels is off by 0.30 Å² (2.0%), but that is too few to judge. BEB on G₀W₀'s levels is off by 9.7%.", "The rates, and the cross sections away from the peak, aren't checked.", "On 23 measured first photoelectron bands of transition metals' compounds (mostly closed shells), G₀W₀ is off by a mean of 0.25 eV (2.6%) and at most 0.7 eV, which passes the limit of 5% that was set beforehand. Their deeper levels aren't checked.", "On 16 measured polarisabilities (of hydrides, halides, three metallocenes and OsO4), ωB97M-V is off by a mean of 0.31 Å³ (3.6%), which passes the limit of 6% that was set beforehand, as do its trends. It had no case like this one, so this counts as unchecked."], "doubts": ["Some of these results are doubtful; see the notes after them."], "vertical_ionisation_energy_eV": {"ωB97M-V": 10.72, "PBE0-D3(BJ)": 10.72, "r²SCAN-D4": 10.65, "B2GP-PLYP-D3(BJ)": 11.42, "CCSD(T)": 10.75}, "Hartree–Fock_orbitals_[binding_eV,kinetic_eV,electrons]": [[8.9, 51.3, 1, "moved to the ionisation energy"], [12.6, 61.4, 1], [12.6, 77.9, 1, "moved to the ionisation energy"], [13.0, 61.4, 1], [13.4, 61.1, 2], [13.8, 63.1, 2], [15.4, 61.9, 1], [16.1, 76.1, 2], [22.7, 186.0, 1], [23.6, 190.3, 1], [24.7, 205.3, 3], [33.3, 87.0, 2], [34.7, 84.1, 2], [73.1, 102.8, 3], [87.8, 107.1, 3], [115.0, 56.2, 1], [127.5, 57.6, 1], [559.5, 794.6, 4]], "BEB_cross_section_Å²": {"12 eV": 0.0927, "15 eV": 0.538, "20 eV": 1.66, "30 eV": 3.31, "50 eV": 4.96, "70 eV": 5.56, "100 eV": 5.75, "200 eV": 5.1, "500 eV": 3.33, "1000 eV": 2.12}, "its_peak": {"eV": 98, "Å²": 5.75}, "BEB_rate_coefficient_for_Maxwellian_electrons_m³_per_s": {"kT = 2 eV": {"value": 7.8e-17, "with_the_methods'_highest_and_lowest_ionisation_energies": [6.1e-17, 8e-17]}, "kT = 3 eV": {"value": 7.7e-16, "with_the_methods'_highest_and_lowest_ionisation_energies": [6.6e-16, 7.8e-16]}, "kT = 5 eV": {"value": 5.7e-15, "with_the_methods'_highest_and_lowest_ionisation_energies": [5.3e-15, 5.8e-15]}, "kT = 10 eV": {"value": 3.3e-14, "with_the_methods'_highest_and_lowest_ionisation_energies": [3.2e-14, 3.3e-14]}}, "on_G₀W₀'s_levels": {"G₀W₀_levels_[binding_eV,kinetic_eV,electrons,make-up]": [[10.6, 118.5, 1, "78% O 2p, 21% Fe 3d"], [10.8, 92.9, 1, "61% O 2p"], [11.1, 63.6, 1, "97% O 2p"], [11.8, 77.7, 2, "76% O 2p"], [11.9, 64.9, 1, "98% O 2p"], [12.2, 87.6, 1, "84% O 2p"], [12.5, 98.0, 1, "54% O 2p, 46% Fe 3d"], [12.6, 73.3, 1, "83% O 2p"], [13.7, 86.2, 1, "67% O 2p, 28% Fe 3d"], [13.8, 105.3, 1, "58% O 2p, 36% Fe 3d"], [15.1, 177.9, 2, "85% Fe 3d"], [15.2, 134.5, 1, "55% Fe 3d, 38% O 2p"], [15.6, 158.4, 1, "78% Fe 3d, 22% O 2p"], [15.9, 153.1, 1, "72% Fe 3d, 24% O 2p"], [28.1, 85.0, 2, "88% O 2s"], [28.9, 86.3, 2, "87% O 2s"], [64.8, 102.7, 3, "99% Fe 3p", "DFT's"], [69.4, 104.7, 3, "99% Fe 3p", "DFT's"], [100.3, 55.8, 1, "98% Fe 3s", "DFT's"], [104.6, 56.6, 1, "98% Fe 3s", "DFT's"], [523.6, 793.9, 4, "100% O 1s", "DFT's"]], "BEB_cross_section_Å²": {"12 eV": 0.104, "15 eV": 0.794, "20 eV": 2.13, "30 eV": 4.0, "50 eV": 5.87, "70 eV": 6.56, "100 eV": 6.83, "200 eV": 6.15, "500 eV": 4.07, "1000 eV": 2.6}, "its_peak": {"eV": 102, "Å²": 6.83}, "BEB_rate_coefficient_for_Maxwellian_electrons_m³_per_s": {"kT = 2 eV": 1.1e-16, "kT = 3 eV": 1e-15, "kT = 5 eV": 7.4e-15, "kT = 10 eV": 4.1e-14}, "agreement": "Its first level, at 10.62 eV, is 1% below ωB97M-V's vertical ionisation energy. Its peak is 19% above that on Hartree–Fock's levels, and its rate at kT = 3 eV is 35% above theirs."}, "in_ωB97M-V": {"dipole_moment_D": 4.15, "mean_polarisability_Å³": 5.58}, "atoms_in_ωB97X-D3(BJ)_Å": "Fe 0.000 0.000 0.000; O -0.228 -1.563 0.146; O 1.277 0.627 0.702", "notes_on_the_results": {"doubts": ["The double hybrid lies 0.70 eV outside the other functionals' range for the vertical ionisation energy. Either side may be wrong, as where one determinant describes a species badly.", "The triplet of FeO2 lies too close to its quintet to be sure of its spin.", "In ωB97M-V, FeO2⁺ at the neutral's structure is a mixture of spins (⟨S²⟩ is 4.39, against 3.75 for a pure quartet), and no energy is corrected for that."]}, "run_times": ["ωB97X-D3(BJ) relaxations of a neutral species, with its vibrations, and its single points in four functionals and with spin–orbit coupling, and its ions at that structure, its Hartree–Fock orbitals and its dipole in small fields, in PySCF (3 atoms): 555 s on 4 vCPUs (AMD EPYC).", "ωB97X-D3(BJ) single points of a neutral and its cation, with the neutral's Hartree–Fock orbitals and G0W0 levels, in PySCF (3 atoms): 24 s on 4 vCPUs (AMD EPYC)."]}